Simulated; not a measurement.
{"property": "migration barrier, by several methods", "host": "Si3N4", "host_structure": "β-phase", "defect": "interstitial Mn", "charge": 2, "unpaired_electrons": 5, "definition": "The highest point of the lowest path that was found on which the guest can travel without end in at least one direction, counted from the defect's lowest form (a form is a relaxed local minimum), at a fixed charge and spin. As for diffusion in equilibrium, the path needn't pass through that form, though a guest that starts there has to get out of it first. The guest may take a host atom's site while that atom stays beside it (within 3.3 Å for the lowest form, unless the path has a lower one, and about 4.3 Å on the way, or 0.3 Å more in the larger cell). It leaves out the energy to form the defect, and any trapping at others. That path is r²SCAN's, for travel along [0 0 1]. A rough first look in r²SCAN tried the charges +3, +2, +1 and 0, and set aside +3, for which it had no lowest form that held its carriers. This one was taken as the lowest of the rest over part of the gap. It needn't be the stable one at a given Fermi level.", "in_every_method": "The structures are r²SCAN's, in fixed supercells on the host's r²SCAN lattice, and the other methods' values are at those. A method shares the doubts of those that it builds on. There is no zero-point, thermal or spin–orbit term, and the two functionals have no added dispersion term. The number of unpaired electrons is held. A charged cell has a uniform background, and no correction, which would nearly cancel in a barrier.", "check_against_measurements": "Only the two functionals were set against measurements of anything like this defect. The search can miss a lower form or path, which no later method would mend, and a measured barrier can include trapping or be along a harder direction.", "methods": [{"method": "r²SCAN", "program": "dft", "how": "Plane-wave PAW DFT, on the host's r²SCAN lattice, with the supercell fixed and all atoms free. Forms were relaxed from many starts and joined by climbing-image elastic bands, in r²SCAN at 420 eV, in 126 sites with one mean-value k-point. The search then went on from its low forms and hops in 280 sites with the Γ point. In all it took 62 relaxations and 24 bands in r²SCAN. r²SCAN's barrier is from single points on the deciding structures, at 520 eV with one mean-value k-point. Those runs were made earlier, and aren't among the times below.", "known_error": "It missed 10 loosely measured barriers of interstitials, most in nitrides, by 0.43 eV on average (at worst 1.15 too low).", "barrier_eV": 0.02}, {"method": "HSE06", "program": "dft", "how": "r²SCAN's value, plus the change from r²SCAN to HSE06 in self-consistent single points, in 126 sites at 520 eV with one mean-value k-point.", "known_error": "With its own structures it did about as well as r²SCAN on those.", "barrier_eV": 0.0}, {"method": "RPA+ on r²SCAN's orbitals", "program": "dft", "how": "r²SCAN's value, plus the change from r²SCAN to exact exchange with random-phase correlation and a local short-range correction, evaluated once on r²SCAN's orbitals. That is for the whole cell of 126 sites at 500 eV, without the cores' correlation, at the one k-point (½, ½, 0).", "known_error": "It wasn't checked on this sort of defect, and was no nearer than r²SCAN to other guests' measured barriers. Another k-point moved its change by up to 0.24 eV in a test with a small gap, and by 0.03 or less in four others.", "doubts": ["Some of these results are doubtful; see the notes after them."], "barrier_eV": 0.0, "each_run_with_its_scf": ["34.5 minutes on 32 vCPUs, with 33 GiB", "36.9 minutes on 32 vCPUs, with 33 GiB"], "notes_on_the_results": {"doubts": ["In this method r²SCAN's two structures are level within 0.03 eV, so they probably aren't its own minimum and saddle, and its own barrier may be higher."]}}, {"method": "RPA+ on HSE06's orbitals", "program": "dft", "how": "HSE06's value, plus the change from HSE06 to exact exchange with random-phase correlation and a local short-range correction, evaluated once on HSE06's orbitals. That is for the whole cell of 126 sites at 500 eV, without the cores' correlation, at the one k-point (½, ½, 0).", "known_error": "It wasn't checked on this sort of defect, and was no nearer than r²SCAN to other guests' measured barriers. Other k-points moved its change by up to 0.05 eV in five hops in Si and Ge.", "doubts": ["Some of these results are doubtful; see the notes after them."], "barrier_eV": 0.0, "each_run_with_its_scf": ["45.3 minutes on 32 vCPUs, with 43 GiB", "43.9 minutes on 32 vCPUs, with 43 GiB"], "notes_on_the_results": {"doubts": ["In this method r²SCAN's two structures are level within 0.03 eV, so they probably aren't its own minimum and saddle, and its own barrier may be higher."]}}, {"method": "CCSD(T) embedded in RPA+", "program": "dft", "how": "The value in RPA+ on HSE06's orbitals, plus the change when coupled cluster with singles, doubles and perturbative triples replaces it for 61 electrons on and around 1 Mn and 6 N, in the same cell and at the same k-point. It keeps about 8 to 11 virtual natural orbitals for each occupied one, with an MP2 correction for more. The rest of the crystal stays in RPA+.", "known_error": "It wasn't checked on this sort of defect, and was no nearer than r²SCAN to other guests' measured barriers. A larger region or more virtual orbitals moved it by up to 0.03 eV in five simple closed-shell hops.", "why_null": "In this method r²SCAN's saddle lies below its minimum, so they aren't this method's own.", "barrier_eV": null, "each_run_with_its_scf_and_rpa": ["61.7 minutes on 60 vCPUs, with 80 GiB", "126.0 minutes on 60 vCPUs, with 82 GiB"]}], "warnings_in_those_runs": {"correlation_precision": "With these settings, the correlated method runs partly below double precision."}, "structures": {"about": "r²SCAN's places in the smaller cell, in Å, of the atoms near the change, at the minimum and then at the saddle, where like atoms are paired by nearness. The saddle needn't lie beside the minimum, so the arrows needn't show a single hop, and an atom's periodic image may be nearer to the guest than the place that is shown. A star marks CCSD(T)'s region.", "unit_cell_ang": [[7.605, 0.0, 0.0], [-3.803, 6.587, 0.0], [0.0, 0.0, 2.906]], "supercell_ang": [[0.0, 0.0, 8.717], [0.0, 13.173, 0.0], [-11.408, -6.587, 0.0]], "atoms": ["Mn* 0.00 0.00 0.00 → 0.00 0.00 0.72", "N* 1.30 1.87 -0.01 → 1.31 1.88 0.01", "N* -2.27 0.19 -0.01 → -2.29 0.19 0.01", "N* 0.97 -2.06 -0.01 → 0.98 -2.08 0.01", "N* -0.99 2.13 1.43 → -0.98 2.08 1.43", "N* -1.35 -1.93 1.44 → -1.31 -1.89 1.43", "N* 2.34 -0.20 1.44 → 2.29 -0.19 1.43", "N -0.99 2.13 -1.45 → -1.02 2.17 -1.46", "N 2.34 -0.21 -1.45 → 2.39 -0.21 -1.46", "Si -0.24 2.75 -0.01 → -0.23 2.74 -0.03", "N -1.35 -1.93 -1.45 → -1.38 -1.97 -1.46", "Si 2.51 -1.17 -0.01 → 2.49 -1.17 -0.03", "Si -2.27 -1.59 -0.01 → -2.25 -1.57 -0.03", "Si 2.23 1.54 1.47 → 2.25 1.57 1.47", "Si 0.22 -2.70 1.47 → 0.23 -2.74 1.47", "Si -2.45 1.16 1.47 → -2.49 1.17 1.47", "Si 2.23 1.54 -1.48 → 2.22 1.52 -1.47", "Si 0.22 -2.70 -1.48 → 0.21 -2.68 -1.47", "Si -2.45 1.16 -1.48 → -2.42 1.16 -1.47", "N 1.38 1.97 2.90 → 1.38 1.97 2.90", "N 1.02 -2.18 2.90 → 1.02 -2.18 2.90", "N -2.39 0.20 2.90 → -2.39 0.21 2.90"]}, "run_times": ["r²SCAN single point, in the DFT code, 2 runs (127 atoms): 22 to 23 s each on 16 vCPUs (AMD EPYC).", "HSE06 single point, in the DFT code, 2 runs (127 atoms): 87 to 116 s each on 16 vCPUs (AMD EPYC).", "RPA+ single point on r²SCAN's orbitals, in the DFT code, 2 runs (127 atoms): 2,073 to 2,213 s each on 32 vCPUs (AMD EPYC).", "RPA+ single point on HSE06's orbitals, in the DFT code, 2 runs (127 atoms): 2,633 to 2,719 s each on 32 vCPUs (AMD EPYC).", "CCSD(T) within RPA+ single point on HSE06's orbitals, in the DFT code, 2 runs (127 atoms): 3,704 to 7,560 s each on 60 vCPUs (AMD EPYC, Intel Xeon)."]}